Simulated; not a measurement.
{"material": "amorphous SiO₂/largely crystalline HfO₂ with an oxide layer of 75% Ti and 25% Ho", "family": "dipole layers between amorphous silica and largely crystalline hafnia", "design": {"dopant": "Ho", "codopant": "Ti", "share": 75}, "added_cations_1e14_per_cm2": {"Ho": 1.81, "Ti": 5.44}, "method": "Learned potentials made this structure. NEP89 quenched the two films, and PET-MAD relaxed them, and then, with every mass set to 25 u, melted the middle of the stack at 5000 K, held it at 3200 K for 4.5 ps, cooled it to 1400 K in 9 ps and then to 100 K, and relaxed it. r²SCAN in our DFT code at 500 eV (PAW, Γ point, dipole correction) then relaxed it for up to 12 steps, towards 0.12 eV/Å. Atoms tagged 0 stayed where the potentials put them, and those tagged 2 moved as one body. The undoped stacks' and crystalline oxides' values were calculated beforehand in our DFT code, with the same PAW files. A threshold shift is the vacuum step of a blank, which is the same stack with a layer of HfO₂, less this stack's. The learned potential is poor for open 4f shells, so it melted Y in place of Ho, and only the DFT relaxation tells the two apart. There Ho is trivalent, with its 4f electrons held in the core, so their levels are left out of the gap.", "check_against_measurements": "This method missed its check: for six elements, differences between mean shifts were 0.32 V off, where 0.25 was allowed and predicting no change gives 0.44. That supports a large change's direction, and not its size. The other quantities are unchecked. No measured shift was compared for Ho. Measured with Ti alone, in other stacks: about +0.25 V for 1 nm of its oxide (Maeng et al., Applied Physics Letters 96, 082905, 2010).", "limits": "There is no silicon channel, gate metal or fixed charge, and the layer was put at the interface by hand. The potentials have no explicit long-range electrostatics. PET-MAD's energies favour large dipoles more than r²SCAN's do, so it probably exaggerates differences between layers. The slab's free faces can set its gap. The melt's height is fixed by an assumed volume for each oxide, which the added thickness mostly repeats.", "note": "This is one small glass. Its step scatters from glass to glass by 0.6 to 1.2 V, depending on the layer, so only the mean of many is a prediction. A state's shares are as our DFT code divides it among the atoms, and another division would give other shares.", "caution": "Some of these results are doubtful; see the notes after them.", "zero_of_the_shifts": "The blank only adds HfO₂ to HfO₂, which should shift nothing, yet its vacuum step lies 0.26 ± 0.05 V from that of the stack with no layer, for an unknown cause. So the zero of these shifts is unsure by about that much, and those from the blank were mostly more negative than the measured ones. This layer's mean shift is negative from the blank and positive from the stack with no layer, so the calculation doesn't show which way it moves a threshold.", "threshold_shift_of_all_cells_V": {"mean": -0.212, "standard_error": 0.063, "cells": 127, "mean_from_the_stack_with_no_layer": 0.057}, "r2SCAN": {"vacuum_step_hafnia_less_silica_eV": -0.137, "slab_gap_eV": 2.492, "highest_filled_state_shares": {"O": 0.96, "Si": 0.0, "Hf": 0.04, "Ti": 0.0, "Ho": 0.0}, "lowest_empty_state_shares": {"O": 0.19, "Si": 0.0, "Hf": 0.03, "Ti": 0.78, "Ho": 0.0}, "threshold_shift_V": -1.507, "largest_force_left_eV_per_angstrom": 0.1, "dopants": {"Ho": {"effective_coordination_number": 4.88, "oxygen_bond_angstrom": 2.216, "share_of_its_oxygens_on_Si": 0.55, "share_of_its_oxygens_on_Hf": 0.55}, "Ti": {"effective_coordination_number": 4.41, "oxygen_bond_angstrom": 1.885, "share_of_its_oxygens_on_Si": 0.12, "share_of_its_oxygens_on_Hf": 0.85}}, "Si_O_Si_bridges": 45, "oxygens_on_one_Si": 6, "O_O_bonds": 0}, "structure_from_the_learned_potentials": {"cell_angstrom": [10.5, 10.5, 29.0], "elements": "O O O O O O Si Si Si O O O Si O Si Si Si Si O O O O O Si O O O Si O O Si O O O Si O O O Si O O Si O O O O O Si Si O Si O O O O O Si O O Si O Si O Si Si Si O O Si O O O O Hf Hf O Hf Hf O O Hf O O O Hf O O O O O O O Hf O Hf O O O O O Hf Hf O O O Hf Hf Hf O Hf O Hf O O O Hf O Hf O O O O O Hf O O O O O Hf O O Hf O Hf O O O Hf O O Hf Hf O O O Ti O Ti Ho O O O O O Ti Ti Ti Ho O O O O Ti O O O", "tags": "11001100000011010001100001110101101101101100000100001011100001010101011112222112122221212122212121222122211211112112121221211112221211111111221211111111111111111111111", "positions_angstrom": [[4.601, 6.64, 12.716], [3.169, 5.608, 10.796], [2.245, 6.961, 5.962], [9.739, 0.756, 5.176], [8.901, 9.497, 12.205], [7.306, 10.003, 10.03], [4.377, 3.445, 6.744], [8.325, 4.834, 6.524], [2.793, 5.748, 6.891], [3.972, 4.904, 6.112], [1.731, 2.239, 8.814], [9.006, 8.667, 5.504], [4.986, 0.235, 12.147], [2.508, 0.225, 10.346], [6.05, 4.673, 8.752], [7.439, 9.62, 11.63], [5.438, 9.182, 6.58], [8.047, 7.608, 6.301], [8.058, 1.578, 6.947], [3.129, 2.822, 10.903], [4.166, 7.922, 10.442], [2.16, 9.079, 7.713], [0.265, 2.458, 6.752], [9.608, 6.411, 8.535], [4.755, 3.789, 8.304], [7.039, 3.796, 9.659], [6.465, 4.614, 15.428], [1.09, 10.25, 11.013], [3.973, 8.956, 5.905], [7.926, 4.809, 11.86], [6.451, 1.424, 6.824], [8.117, 2.227, 11.565], [0.696, 1.415, 11.219], [10.213, 9.863, 7.383], [9.413, 5.449, 11.599], [1.962, 6.165, 13.193], [1.187, 9.284, 5.306], [5.526, 5.975, 9.517], [4.166, 2.96, 12.136], [9.506, 5.06, 7.637], [9.485, 5.997, 10.079], [3.272, 5.669, 12.443], [5.422, 9.258, 8.223], [1.712, 4.614, 7.363], [3.032, 2.526, 6.63], [6.487, 8.022, 6.174], [5.645, 2.652, 6.112], [3.988, 6.491, 9.683], [9.346, 2.083, 6.086], [3.34, 6.514, 8.203], [2.411, 8.58, 6.177], [6.914, 4.845, 7.371], [4.265, 9.336, 12.636], [8.411, 7.38, 7.91], [0.367, 9.399, 9.87], [1.276, 9.569, 12.458], [2.08, 1.798, 10.283], [0.404, 7.352, 8.306], [8.251, 6.157, 5.587], [1.647, 2.975, 7.385], [6.047, 0.08, 6.021], [4.921, 8.007, 11.884], [5.942, 1.275, 8.357], [7.207, 3.477, 11.225], [10.173, 9.781, 5.762], [5.922, 10.428, 9.272], [8.738, 3.546, 5.603], [4.958, 0.321, 10.529], [0.667, 8.96, 8.327], [5.688, 3.248, 11.784], [6.05, 9.085, 15.551], [4.067, 1.438, 12.823], [1.755, 1.301, 16.202], [2.066, 4.494, 22.292], [9.063, 4.487, 22.298], [0.314, 0.352, 22.0], [0.319, 7.077, 23.393], [7.366, 0.33, 19.44], [5.64, 9.936, 20.124], [7.317, 5.603, 22.013], [4.228, 8.815, 16.0], [7.317, 0.354, 22.007], [5.568, 5.933, 23.824], [0.298, 3.074, 21.809], [3.815, 1.824, 23.393], [6.125, 6.831, 17.018], [2.064, 0.684, 23.81], [8.957, 1.484, 19.932], [5.563, 3.122, 23.777], [10.456, 9.967, 17.955], [2.074, 8.377, 23.756], [3.833, 8.326, 21.805], [0.31, 1.825, 23.392], [0.142, 4.511, 17.724], [3.824, 7.079, 23.392], [3.695, 0.013, 15.198], [9.07, 8.374, 23.77], [0.622, 2.118, 18.805], [2.07, 5.937, 23.816], [2.058, 3.124, 23.759], [5.569, 9.739, 22.288], [0.272, 0.406, 19.678], [9.066, 0.679, 23.818], [3.819, 0.354, 21.998], [5.574, 8.375, 23.768], [9.122, 2.961, 18.532], [10.362, 0.299, 16.178], [5.569, 4.488, 22.301], [5.12, 4.355, 17.886], [3.632, 1.332, 17.107], [7.635, 6.967, 19.449], [5.927, 6.11, 18.938], [5.561, 0.679, 23.816], [5.228, 2.087, 16.264], [4.131, 1.618, 19.044], [7.313, 1.825, 23.4], [0.011, 7.193, 19.242], [9.065, 9.738, 22.291], [4.087, 6.974, 15.312], [9.072, 5.932, 23.822], [3.823, 3.075, 21.812], [2.053, 9.888, 20.127], [3.821, 5.601, 22.008], [2.03, 0.192, 14.079], [8.902, 9.586, 15.353], [9.247, 4.389, 20.042], [9.769, 2.171, 16.64], [9.057, 3.122, 23.776], [7.311, 3.072, 21.815], [2.067, 9.743, 22.285], [9.001, 9.581, 20.106], [0.316, 5.6, 22.007], [3.884, 9.119, 19.681], [4.396, 7.3, 19.177], [0.394, 5.327, 19.561], [3.802, 9.74, 17.738], [9.764, 6.588, 12.66], [7.97, 4.351, 17.418], [3.836, 3.502, 19.493], [5.415, 4.588, 20.204], [0.313, 8.324, 21.807], [7.322, 7.079, 23.399], [8.634, 5.515, 15.835], [7.323, 8.323, 21.81], [0.26, 1.083, 14.131], [1.176, 9.343, 15.146], [6.295, 3.367, 16.971], [10.384, 6.477, 15.153], [1.118, 3.168, 16.74], [10.055, 8.424, 13.69], [1.31, 3.972, 15.135], [7.608, 9.482, 17.932], [2.179, 4.553, 20.089], [7.535, 6.986, 14.851], [7.191, 2.016, 18.213], [0.482, 5.258, 13.989], [8.943, 8.021, 18.871], [5.809, 6.321, 15.309], [9.68, 2.519, 12.916], [0.045, 4.325, 12.053], [8.814, 7.314, 17.083], [6.539, 0.184, 12.553], [6.513, 8.234, 11.778], [7.668, 8.579, 16.264], [2.791, 3.228, 17.56], [9.3, 4.243, 14.438], [3.63, 4.178, 13.034]]}, "structure_after_r2SCAN": {"cell_angstrom": [10.5, 10.5, 29.0], "elements": "O O O O O O Si Si Si O O O Si O Si Si Si Si O O O O O Si O O O Si O O Si O O O Si O O O Si O O Si O O O O O Si Si O Si O O O O O Si O O Si O Si O Si Si Si O O Si O O O O Hf Hf O Hf Hf O O Hf O O O Hf O O O O O O O Hf O Hf O O O O O Hf Hf O O O Hf Hf Hf O Hf O Hf O O O Hf O Hf O O O O O Hf O O O O O Hf O O Hf O Hf O O O Hf O O Hf Hf O O O Ti O Ti Ho O O O O O Ti Ti Ti Ho O O O O Ti O O O", "tags": "11001100000011010001100001110101101101101100000100001011100001010101011112222112122221212122212121222122211211112112121221211112221211111111221211111111111111111111111", "positions_angstrom": [[4.599, 6.66, 12.684], [3.176, 5.612, 10.781], [2.245, 6.961, 5.962], [9.739, 0.756, 5.176], [8.897, 9.496, 12.184], [7.304, 10.021, 10.021], [4.377, 3.445, 6.744], [8.325, 4.834, 6.524], [2.793, 5.748, 6.891], [3.972, 4.904, 6.112], [1.731, 2.239, 8.814], [9.006, 8.667, 5.504], [4.984, 0.253, 12.137], [2.492, 0.245, 10.37], [6.05, 4.673, 8.752], [7.433, 9.629, 11.621], [5.438, 9.182, 6.58], [8.047, 7.608, 6.301], [8.058, 1.578, 6.947], [3.083, 2.844, 10.921], [4.155, 7.937, 10.42], [2.16, 9.079, 7.713], [0.265, 2.458, 6.752], [9.608, 6.411, 8.535], [4.755, 3.789, 8.304], [7.05, 3.801, 9.654], [6.511, 4.696, 15.36], [1.06, 10.269, 11.016], [3.973, 8.956, 5.905], [7.912, 4.852, 11.853], [6.451, 1.424, 6.824], [8.089, 2.269, 11.624], [0.652, 1.432, 11.198], [10.213, 9.863, 7.383], [9.406, 5.481, 11.601], [1.956, 6.216, 13.146], [1.187, 9.284, 5.306], [5.531, 5.982, 9.507], [4.153, 2.994, 12.124], [9.506, 5.06, 7.637], [9.48, 6.005, 10.072], [3.271, 5.694, 12.427], [5.422, 9.258, 8.223], [1.712, 4.614, 7.363], [3.032, 2.526, 6.63], [6.487, 8.022, 6.174], [5.645, 2.652, 6.112], [3.993, 6.499, 9.678], [9.346, 2.083, 6.086], [3.34, 6.514, 8.203], [2.411, 8.58, 6.177], [6.914, 4.845, 7.371], [4.256, 9.355, 12.614], [8.411, 7.38, 7.91], [0.366, 9.412, 9.859], [1.244, 9.585, 12.453], [2.048, 1.813, 10.295], [0.404, 7.352, 8.306], [8.251, 6.157, 5.587], [1.647, 2.975, 7.385], [6.047, 0.08, 6.021], [4.91, 8.03, 11.862], [5.942, 1.275, 8.357], [7.197, 3.514, 11.23], [10.173, 9.781, 5.762], [5.917, 10.431, 9.27], [8.738, 3.546, 5.603], [4.951, 0.333, 10.518], [0.667, 8.96, 8.327], [5.659, 3.318, 11.743], [6.023, 9.102, 15.504], [4.086, 1.472, 12.803], [1.793, 1.346, 16.13], [2.137, 4.56, 22.204], [9.134, 4.554, 22.21], [0.385, 0.419, 21.912], [0.391, 7.144, 23.305], [7.425, 0.429, 19.399], [5.707, 10.004, 20.038], [7.388, 5.669, 21.925], [4.198, 8.856, 15.956], [7.388, 0.42, 21.919], [5.64, 6.0, 23.736], [0.37, 3.141, 21.721], [3.887, 1.891, 23.305], [6.218, 6.876, 16.941], [2.135, 0.751, 23.722], [9.044, 1.559, 19.851], [5.634, 3.188, 23.69], [10.503, 10.004, 17.887], [2.146, 8.444, 23.668], [3.904, 8.393, 21.717], [0.382, 1.892, 23.304], [0.22, 4.56, 17.688], [3.895, 7.146, 23.305], [3.716, 0.056, 15.134], [9.141, 8.441, 23.682], [0.703, 2.153, 18.684], [2.141, 6.004, 23.728], [2.129, 3.19, 23.671], [5.641, 9.806, 22.201], [0.336, 0.466, 19.602], [9.137, 0.746, 23.73], [3.89, 0.42, 21.91], [5.645, 8.442, 23.68], [9.176, 3.04, 18.47], [10.376, 0.37, 16.14], [5.64, 4.555, 22.213], [5.18, 4.426, 17.798], [3.692, 1.391, 17.039], [7.705, 7.057, 19.354], [6.006, 6.172, 18.858], [5.632, 0.746, 23.728], [5.284, 2.148, 16.189], [4.22, 1.694, 18.958], [7.384, 1.892, 23.312], [0.068, 7.263, 19.134], [9.136, 9.805, 22.203], [4.115, 7.002, 15.284], [9.144, 5.998, 23.734], [3.895, 3.141, 21.724], [2.116, 9.96, 20.039], [3.892, 5.668, 21.92], [2.027, 0.23, 14.059], [8.922, 9.676, 15.286], [9.314, 4.467, 19.968], [9.801, 2.245, 16.575], [9.128, 3.189, 23.688], [7.383, 3.139, 21.727], [2.139, 9.81, 22.197], [9.056, 9.658, 20.018], [0.387, 5.666, 21.919], [3.955, 9.191, 19.624], [4.493, 7.387, 19.073], [0.459, 5.41, 19.514], [3.846, 9.815, 17.678], [9.758, 6.63, 12.644], [8.018, 4.444, 17.37], [3.904, 3.572, 19.414], [5.482, 4.662, 20.116], [0.385, 8.391, 21.719], [7.393, 7.146, 23.312], [8.644, 5.615, 15.792], [7.394, 8.39, 21.722], [0.275, 1.151, 14.083], [1.176, 9.383, 15.114], [6.35, 3.429, 16.893], [10.418, 6.539, 15.127], [1.169, 3.208, 16.708], [10.051, 8.461, 13.686], [1.326, 4.016, 15.078], [7.65, 9.602, 17.851], [2.249, 4.632, 20.0], [7.579, 7.081, 14.77], [7.249, 2.103, 18.156], [0.502, 5.299, 13.982], [9.014, 8.109, 18.784], [5.852, 6.404, 15.23], [9.67, 2.594, 12.942], [0.036, 4.351, 12.027], [8.843, 7.421, 16.994], [6.534, 0.19, 12.543], [6.5, 8.25, 11.752], [7.675, 8.686, 16.213], [2.859, 3.28, 17.473], [9.308, 4.321, 14.403], [3.618, 4.208, 13.03]]}, "notes_on_the_results": {"known_limit": "Where our DFT code holds a lanthanide's 4f shell in the core, it uses pslibrary's PAW files with an added f projector. That projector was set by agreement with VASP, so a repeat in VASP isn't wholly independent. "}, "run_times": ["melt and quench of 2 cells with the learned potential PET-MAD, 64 runs (167 atoms): 1,998 to 6,622 s each on 4 vCPUs (AMD EPYC, Intel Xeon).", "r²SCAN relaxation in our DFT code, 128 runs (167 atoms): 124 to 1,223 s each on 16 vCPUs (AMD EPYC, Intel Xeon).", "HSE06 single point in our DFT code, 4 runs (167 atoms): 518 to 1,206 s each on 16 vCPUs (AMD EPYC, Intel Xeon)."]}